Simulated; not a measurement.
{"formula": "Sc2ZrNi4Ge4", "space_group": "Immm", "property": "electric field gradients and quadrupole couplings", "method": {"name": "r²SCAN", "program": "our DFT code", "known_error": "In our tests on 74 crystals, 83 quadrupole couplings of various elements lay typically 10% from the measured ones, and within 25% four times in five, though small ones can be far off."}, "notes": ["The gradients are for atoms at rest. Vzz is the tensor's principal value of largest size. A coupling is the size of eQVzz/h, for the isotope's tabulated quadrupole moment Q (Stone, IAEA, INDC(NDS)-0833, 2021). A site's number counts its element's sites in the structure's order.", "The gradient at Ni is less sure than the known error says. In our repeats of gradients over 0.3 × 10²¹ V/m² that passed our other checks, our DFT code's and VASP's sizes differed by over a quarter at 17 of 48 sites of Ni and 12 of 44 of Ir, against 4% of all others."], "caution": "Some of these results are doubtful; see the notes after them.", "values": {"sites": {"Sc": {"Vzz_1e21_V_per_m2": -1.08, "asymmetry": 0.78, "Vzz_axis": "along c", "isotope": "45Sc", "quadrupole_coupling_size_MHz": 5.74, "highest_NQR_line_MHz": 1.15}, "Zr": {"Vzz_1e21_V_per_m2": 0.54, "asymmetry": 0.6, "isotope": "91Zr", "quadrupole_coupling_size_MHz": 2.31, "highest_NQR_line_MHz": 0.652}, "Ni": {"Vzz_1e21_V_per_m2": -2.33, "asymmetry": 0.5, "isotope": "61Ni", "quadrupole_coupling_size_MHz": 9.12, "highest_NQR_line_MHz": 4.74}, "Ge1": {"Vzz_1e21_V_per_m2": 8.58, "asymmetry": 0.04, "isotope": "73Ge", "quadrupole_coupling_size_MHz": 40.7, "highest_NQR_line_MHz": 6.78}, "Ge2": {"Vzz_1e21_V_per_m2": -4.75, "asymmetry": 0.3, "isotope": "73Ge", "quadrupole_coupling_size_MHz": 22.5, "highest_NQR_line_MHz": 3.72}}}, "structure": {"cell": {"a": 3.885, "b": 6.557, "c": 12.858}, "sites": [["Sc", "4i", 0, 0, 0.3727], ["Zr", "2b", 0, 0.5, 0.5], ["Ni", "8l", 0, 0.1968, 0.1782], ["Ge", "4g", 0, 0.3011, 0], ["Ge", "4j", 0.5, 0, 0.218]], "relaxed_in": "r²SCAN", "starting_structure": "a calculated one from the Open Quantum Materials Database"}, "ground_state": {"method": "r²SCAN", "program": "our DFT code", "energy_above_hull_meV_per_atom": 2, "magnetic_order": "none"}, "notes_on_the_results": {"notes": ["At Zr, Ni, Ge1 and Ge2, a coarser mesh of k-points may change the gradient by up to a quarter, or by 0.04 × 10²¹ V/m² where it is small."]}, "run_times": {"this_property": ["Our DFT code, r²SCAN single point with electric field gradients (11 atoms, 1,280 k-points): 21 s on 16 vCPUs (AMD EPYC).", "Our DFT code, r²SCAN single point with electric field gradients (11 atoms, 512 k-points): 33 s on 4 vCPUs (AMD EPYC).", "Together these used 7.8 vCPU-minutes."]}}